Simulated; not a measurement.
{"formula": "MgTe6O13", "space_group": "R-3", "property": "lattice thermal conductivity", "of": {"temperature_K": 600}, "method": {"name": "the phonons' Boltzmann equation with three-phonon, four-phonon and isotope scattering, and wave-like tunnelling between branches, on forces from r²SCAN", "program": "The DFT code, phono3py 4.13 and FourPhonon 1.3, with our own scripts for the force constants", "known_error": "In our test of r²SCAN near 300 K on 7 crystals with such strongly damped phonons, it was typically a factor of 1.4 from the measured value, and mostly too low."}, "notes": ["The conductivity is a mean over directions, for the perfect lattice as it is at 0 K, whether or not that survives to this temperature.", "The force constants were fitted to the forces in 48 randomly displaced supercells, with Born charges found by perturbation theory with r²SCAN.", "The strongest bonds set the cubic forces' share, which says little of a loosely held atom.", "The carriers' medians are weighted by the heat that each mode carries, and that of the free path needn't be the product of the other two. These medians follow whichever modes still carry the heat, so more scattering can raise them.", "Branches are counted from the lowest at each wavevector.", "The phonons' mesh has 225 wavevectors, and a listed mode's share of the heat is that of all its equivalent wavevectors together. The modes nearest Γ also stand for the longer waves that the mesh misses, so their shares, and those of the lowest frequencies, depend on the mesh. The four-phonon rates are sampled at random, so the lifetime and share of a mode that is scattered mostly that way can be far off.", "Tunnelling between branches is in the conductivity, and is left out of the shares of the heat and of the medians.", "An element's sites are numbered in the order in which the structure lists them.", "Wavevectors q are in the reciprocal axes of the conventional cell.", "The values leave out spin–orbit coupling.", "The remaining notes are on the crystal's structure and ground state.", "The gap in r²SCAN is typically 20 to 30% too narrow, by our tests."], "caution": "Some of these results are doubtful; see the notes after them.", "structure": {"cell": {"a": 10.205, "c": 19.148}, "sites": [["Mg", "6c", 0, 0, 0.2434], ["Te", "18f", 0.0624, 0.2321, 0.9088], ["Te", "18f", 0.0832, 0.238, 0.4042], ["O", "6c", 0, 0, 0.412], ["O", "18f", 0.0021, 0.2524, 0.5528], ["O", "18f", 0.0516, 0.1921, 0.8136], ["O", "18f", 0.055, 0.183, 0.0693], ["O", "18f", 0.091, 0.8873, 0.307]], "relaxed_in": "r²SCAN", "starting_structure": "a measured one from the Crystallography Open Database"}, "values": {"conductivity_W_per_m_K": 1.2, "conductivity_by_axis_W_per_m_K": {"a": 1.2, "b": 1.2, "c": 1.0}, "isotopically_pure_conductivity_W_per_m_K": 1.2, "conductivity_in_100_nm_grains_W_per_m_K": 1.1, "conductivity_by_axis_within_one_100_nm_grain_W_per_m_K": {"a": 1.1, "b": 1.1, "c": 0.91}, "frequency_below_which_heat_is_carried_in_100_nm_grains_cm-1": {"50%": 35, "90%": 212}, "percent_of_heat_by_the_lowest_three_branches_in_100_nm_grains": 74, "lattice_thermal_diffusivity_mm2_per_s": 0.43, "isochoric_heat_capacity_MJ_per_m3_K": 2.68, "heat_carriers": {"median_free_path_nm": 17, "median_speed_km_per_s": 2.3, "median_lifetime_ps": 6.2, "percent_of_heat_capacity_that_carries_half_the_heat": 0.26}, "frequency_below_which_heat_is_carried_cm-1": {"50%": 34, "90%": 162}, "percent_of_heat_by_frequency_cm-1": {"0 to 50": 77, "50 to 100": 9, "100 to 150": 3, "150 to 200": 2, "200 to 250": 1, "250 to 300": 1, "300 to 350": 1, "over 350": 5}, "percent_of_heat_by_branch": {"1": 21, "2": 30, "3": 27, "4": 1, "5": 1, "6": 1, "7 to 120": 19}, "modes_that_carry_the_most_heat": [{"branch": 3, "at": "q = (1/5, 0, 0)", "equivalent_wavevectors": 6, "frequency_cm-1": 31, "speed_km_per_s": 3.7, "lifetime_ps": 9.2, "percent_of_heat": 9.0}, {"branch": 2, "at": "q = (1/5, 0, 0)", "equivalent_wavevectors": 6, "frequency_cm-1": 20, "speed_km_per_s": 2.5, "lifetime_ps": 14, "percent_of_heat": 6.3}, {"branch": 3, "at": "q = (0, 0, 1/3)", "equivalent_wavevectors": 2, "frequency_cm-1": 25, "speed_km_per_s": 4.3, "lifetime_ps": 17, "percent_of_heat": 5.7}, {"branch": 3, "at": "q = (0, 1/5, 1/3)", "equivalent_wavevectors": 6, "frequency_cm-1": 35, "speed_km_per_s": 3.4, "lifetime_ps": 7.1, "percent_of_heat": 4.8}, {"branch": 1, "at": "q = (1/5, 0, 0)", "equivalent_wavevectors": 6, "frequency_cm-1": 15, "speed_km_per_s": 2.0, "lifetime_ps": 15, "percent_of_heat": 4.3}, {"branch": 2, "at": "q = (0, 1/5, 1/3)", "equivalent_wavevectors": 6, "frequency_cm-1": 26, "speed_km_per_s": 2.7, "lifetime_ps": 9.5, "percent_of_heat": 3.9}, {"branch": 3, "at": "q = (1/5, 0, 1/3)", "equivalent_wavevectors": 6, "frequency_cm-1": 35, "speed_km_per_s": 3.2, "lifetime_ps": 5.5, "percent_of_heat": 3.2}, {"branch": 2, "at": "q = (1/5, 0, 1/3)", "equivalent_wavevectors": 6, "frequency_cm-1": 26, "speed_km_per_s": 2.7, "lifetime_ps": 7.6, "percent_of_heat": 3.2}], "heat_capacity_weighted_anharmonic_linewidth_percent_of_frequency": 7.6, "cubic_forces_at_classical_thermal_displacements_percent_of_harmonic": 21, "four_phonon_percent_of_heat_carrying_phonons_scattering": 19, "tunnelling_percent_of_conductivity": 55}, "ground_state": {"method": "r²SCAN", "program": "dft", "energy_above_hull_meV_per_atom": 1, "magnetic_order": "none"}, "notes_on_the_results": {"notes": ["The conductivity would be 12% higher without four-phonon scattering, and unchanged in the relaxation-time approximation.", "Our own correction for the longest sound waves, which phono3py's mesh samples poorly, gives 9% of the conductivity.", "The grains' walls are taken to scatter every phonon. The conductivity in grains includes 0.64 W/(m K) of tunnelling, which was calculated again with the walls' scattering added to the modes' widths. The values by axis within one grain include tunnelling.", "Tunnelling isn't calculated again for the mean values without four-phonon scattering and with one isotope of each element, but is held at 0.64 W/(m K).", "By the fitted force constants, the lowest optical mode at Γ is 56 cm⁻¹, moving the atoms mostly perpendicular to c, with 86% of its kinetic energy on Te (44% on Te2 and 42% on Te1) and 14% on O; and the lowest mode of the waves that double the cell, at q = (1/2, 0, 1/2), is 42 cm⁻¹, with 83% of its kinetic energy on Te (48% on Te2 and 36% on Te1) and 16% on O. A mode can be low because its atoms are heavy, so these shares needn't show which atom is held most loosely.", "At 600 K its phonons are strongly damped. Heat then also shifts their frequencies, which is left out, and can change the value by a third or more.", "A separate calculation of its harmonic spectrum, by frozen waves, found no imaginary mode at its own wavevectors."]}, "run_times": {"this_property": ["Drawing of randomly displaced supercells: 4 s on 4 vCPUs (Intel Xeon).", "r²SCAN single point, 52 runs: from 12 s (120 atoms, 2 k-points) to 75 s (200 atoms, 4 k-points) on 16 vCPUs (AMD EPYC), summing to 23 min.", "r²SCAN DFPT permittivity and Born charges with their ground state (40 atoms, 3×3×3 k-mesh, further k-points of its own for the field's response): 26 s on 16 vCPUs (AMD EPYC).", "phono3py and FourPhonon, phonon Boltzmann transport with three-phonon scattering and randomly sampled four-phonon processes, after a fit of force constants to given forces (40 atoms, 225 three-phonon q-points): 18 min on 16 vCPUs (AMD EPYC).", "Together these used 11 vCPU-hours."]}}